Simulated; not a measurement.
{"formula": "Ti5S8", "space_group": "Pm", "property": "plasma frequency and Fermi velocity", "method": {"name": "r²SCAN+rVV10", "program": "The DFT code and BoltzTraP2 26.3.1", "known_error": "In our tests on 28 metals, its plasma frequencies missed the measured ones by 13% in the median and were mostly too high, most of all in the magnets Fe and FeSn, at 1.7 and 2.6 times the measured."}, "notes": ["BoltzTraP2 interpolated the bands from 2543 irreducible k-points. The sums over the Fermi surface are at 300 K, without spin–orbit coupling. The plasma frequency is Drude's, unscreened. All electrons are taken to have one mean free path λ, which isn't calculated. Correlations that make electrons heavier are left out.", "These are the figures of the magnetic order that is given, and can change much with that order.", "The remaining notes are on the crystal's structure and ground state.", "Without a U, r²SCAN+rVV10 can turn an insulating sulfide or selenide with moments into a metal, as r²SCAN did GaV₄S₈ in our tests, though most such metals had no gap in HSE06 either.", "r²SCAN+rVV10 can give a metal moments that are too large, or that the real one lacks, and can choose the wrong order."], "caution": "The crystal's structure or ground state is in some doubt; see the notes after the results.", "structure": {"cell": {"a": 5.927, "b": 3.416, "c": 11.743, "beta": 99.18}, "sites": [["Ti", "1a", 0, 0, 0], ["Ti", "1a", 0.0859, 0, 0.2673], ["Ti", "1a", 0.5053, 0, 0.5077], ["Ti", "1b", 0.4862, 0.5, 0.0019], ["Ti", "1b", 1.0026, 0.5, 0.4997], ["S", "1a", 0.2038, 0, 0.6216], ["S", "1a", 0.3668, 0, 0.1296], ["S", "1a", 0.6228, 0, 0.8857], ["S", "1a", 0.7835, 0, 0.3767], ["S", "1b", 0.122, 0.5, 0.8796], ["S", "1b", 0.3051, 0.5, 0.377], ["S", "1b", 0.7089, 0.5, 0.6257], ["S", "1b", 0.8693, 0.5, 0.1319]], "relaxed_in": "r²SCAN+rVV10", "starting_structure": "a calculated one from the Alexandria database"}, "values": {"plasma_frequency_eV": 1.57, "rms_fermi_velocity_1e5_m_per_s": 1.98, "resistivity_times_mean_free_path_1e-16_ohm_m2": 43.5, "lowest_plasma_frequency_eV": 0.32, "highest_plasma_frequency_eV": 1.97, "resistivity_times_mean_free_path_along_best_axis_1e-16_ohm_m2": 29.5, "resistivity_times_mean_free_path_along_worst_axis_1e-16_ohm_m2": 616}, "ground_state": {"method": "r²SCAN+rVV10", "program": "dft", "energy_above_hull_meV_per_atom": 41, "magnetic_order": "antiferromagnetic"}, "notes_on_the_results": {"notes": ["The plasma frequency is 1.97 eV along a, 1.86 along b and 0.32 normal to the ab plane, with a root mean square of 1.57. On their own k-mesh, these sums have 0.44 states per eV and atom at the Fermi level.", "The resistivity times λ is 29.5 × 10⁻¹⁶ Ω m² along b, 29.9 along a and 616 normal to the ab plane, with a harmonic mean of 43.5.", "The remaining notes are on the crystal's structure and ground state.", "Another structure of this formula, one from the Materials Project in space group C2/m, lies 37 meV per atom below the crystal."]}, "run_times": {"this_property": ["r²SCAN+rVV10 single point with band energies, 16 runs (26 atoms, 192 k-points, spin-polarised): from 1.9 min (bands at 53 k-points) to 6.8 min (bands at 424 k-points) on 16 vCPUs (AMD EPYC), summing to 78 min.", "BoltzTraP2, band interpolation and Boltzmann transport, 5 runs (26 atoms, 22 bands): from 3 s (53 irreducible k-points) to 44 s (2,543 irreducible k-points) on 4 vCPUs, summing to 61 s.", "Together these used 21 vCPU-hours."]}}